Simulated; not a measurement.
{"formula": "Sc6MoO12", "space_group": "R-3", "property": "point defect", "of": {"defect": "interstitial Sc"}, "method": {"name": "HSE06 supercell at one k-point, with the atoms held where r²SCAN left them after a search in PBEsol, and corrected for its size", "program": "VASP 6.6.1, with our DFT code for the band gap and the permittivities, and pydefect 0.10.1 for the correction"}, "notes": ["Charges from +3 to +1 were calculated, in a supercell of 114 atoms whose images lie 11.0 Å apart. There, at one mean-value k-point, away from Γ, VASP relaxed eight defect structures with PBEsol, and then, with r²SCAN, the best at each charge that the defect held. A relaxation stops, often at its first step in the second functional, once it is predicted to gain under 4 meV more in the first or 8 meV in the second, and that gain is counted. One that runs out of steps may have up to 50 meV left. The size correction (after Kumagai and Oba) uses a static permittivity of 26 to 48 by axis.", "Where Sc has a partly filled d or f shell, its levels are less sure, since its structures and spins come from semilocal functionals, and a hybrid too can misplace such a shell.", "Each charge's spin was chosen at a k-point that splits degenerate levels, and in PBEsol unless another came close there, so a higher one may be the true one. Only its likeliest places were calculated, so a lower one may have been missed. Only the nearest neighbours are listed, so longer bonds may be left out.", "In such a compound of Mo, HSE06's gap may be too wide as well as too narrow, and the levels' depths err with it.", "The remaining notes are on the crystal's structure and ground state.", "The gap in r²SCAN is typically 20 to 30% too narrow, by our tests."], "caution": "Some of these results are doubtful; see the notes after them.", "structure": {"cell": {"a": 9.228, "c": 8.729}, "sites": [["Sc", "18f", 0.0336, 0.2504, 0.6391], ["Mo", "3a", 0, 0, 0], ["O", "18f", 0.0251, 0.185, 0.8798], ["O", "18f", 0.0245, 0.217, 0.3946]], "relaxed_in": "r²SCAN", "starting_structure": "a calculated one from the Alexandria database"}, "values": {"host_band_gap_eV": 3.8, "stable_charges": [3, 2, 1, 0], "further_charges_may_be_stable": true, "transition_levels": [{"charges": "+3/+2", "above_valence_band_eV": 2.91, "below_conduction_band_eV": 0.89}, {"charges": "+2/+1", "above_valence_band_eV": 3.6, "below_conduction_band_eV": 0.19}, {"charges": "+1/0", "above_valence_band_eV": null, "below_conduction_band_eV": null}]}, "ground_state": {"method": "r²SCAN", "program": "our DFT code", "energy_above_hull_meV_per_atom": 9, "magnetic_order": "none"}, "notes_on_the_results": {"notes": ["VASP then ran HSE06 on three of the defect's structures and on the perfect cell, with the atoms held. Those are the states that were stable in r²SCAN or might become so, with any other spin that lay lowest in PBEsol but that neither of the two could hold, and the hybrid hasn't tested any other charge. The valence-band top is the perfect cell's highest level, moved by r²SCAN's step from its k-point to the true top, and the gap of 3.8 eV is HSE06's by our DFT code.", "As the Fermi level rises through the gap, the defect's charge goes from +3 to +2, then +1, then 0. (+3/+2) lies 2.91 eV above the valence-band top and 0.89 eV below the conduction-band bottom. (+2/+1) lies 3.60 eV above the valence-band top and 0.19 eV below the conduction-band bottom. (+1/0) isn't settled: at a charge of 0, its electron might trap itself in so polar a crystal, and no distortion that would trap it was calculated. It isn't known whether the defect can turn negative.", "Counting from the valence-band top, the study from r²SCAN's energies, in the same gap, has (+3/+2) at 3.00 eV; (+2/+1) at 3.57 eV; (+1/0) not settled.", "At a charge of +3, it has 6 O at 2.04 Å. At a charge of +2, with one unpaired electron and 78% of the atoms' spin on one Mo, it has 6 O at 2.06 to 2.11 Å. At a charge of +1, it has 6 O at 2.09 to 2.13 Å and 1 Mo at 2.48 Å."], "on_the_method": {"known_error": "This sort of defect wasn't checked systematically, but donors' levels deeper than 0.1 eV were 0.3 eV from measured ones on average, and anion vacancies' 0.5 eV."}}, "run_times": {"this_property": ["Our DFT code, r²SCAN single point (19 atoms, 54 k-points): 12 s on 4 vCPUs (Intel Xeon 6975P-C).", "Our DFT code, HSE06 single point with band energies (19 atoms, 54 k-points, bands at 6 k-points): 1.7 min on 16 vCPUs (AMD EPYC).", "Our DFT code, r²SCAN single point with band energies (19 atoms, 100 k-points, bands at 4 k-points): 14 s on 4 vCPUs (Intel Xeon Platinum 8488C).", "Our DFT code, r²SCAN DFPT Γ-point phonons, permittivity and Born charges with their ground state (19 atoms, 81 k-points, further k-points of its own for the field's response): 41 s on 16 vCPUs (AMD EPYC).", "pydefect, finite-size charge corrections, 14 runs: 2 to 4 s each on 4 vCPUs, summing to 37 s.", "Its runs, timed or not, include those on the perfect crystal, and the semilocal search for the defect's structures."]}}